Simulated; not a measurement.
{"material": "amorphous La₀.₉Be₀.₁O₀.₈₈N₀.₃₈ on GaN", "family": "amorphous insulators on GaN and silicon carbide", "design": {"channel": "GaN", "host": "La", "guest": "Be", "share": 0.1, "nitrogen": 0.3}, "what": "one periodic stack of amorphous La₀.₉Be₀.₁O₀.₈₈N₀.₃₈ and GaN(0001), with two interfaces", "formula": "Be5Ga120La42H18N140O47", "method": "Quenched from the melt with the learned potential PET-MAD, and partly relaxed in r²SCAN with the channel's inner planes held. The barriers use this stack's line-up, HSE06 edges for the channel, and dielectric-dependent PBE0 edges for the vibrating glass. The channel is two mirrored halves, whose backs are capped with hydrogen and face each other across a gap.", "check_against_measurements": {"summary": "Barriers for holes were compared with 18 photoemission values from three groups, mostly of simple oxides on GaN. A change of insulator within one group's values was 0.63 eV off, against 1.03 eV for predicting no change, but among the metal oxides alone it was hardly better than predicting no change. Barriers for electrons failed the same check (1.6 eV off, no better than no change), and oxynitrides, the interface's own dipole and the other properties are unchecked.", "properties": {"barrier for holes": {"bar": "missed, with an error in a change of 0.63 eV, where 0.5 was allowed and predicting no change gives 1.03", "least_change_taken_as_resolved": "0.65 eV"}}, "failed": {"barrier for electrons": "an error in a change of 1.63 eV, against a bar of 0.50 and 1.60 for predicting no change"}}, "known_limit": "Against 12 measured cases on GaN and SiC, ten of this method's conduction edges were within about 0.8 eV, as often high as low. MgO's was about 3 eV too low, and that of an oxide of Al and Ti 1.5 eV too high. So a change in the barrier for electrons between insulators was no better than predicting none.", "caveats": ["By our own rule, a cell is partly crystallised if its cations' strongest Bragg peak is over half a perfect crystal's. Glassy ones have 0.15 to 0.4 of it, and some lie between.", "The hybrid's gaps of these glasses can miss those of real films by about 2 eV either way. Silica's is 9.9 eV against a measured 8.9 (Afanas'ev and Stesmans, 2000), and MgO's barriers on GaN are 2.3 eV for holes and 0.1 for electrons, against a measured 1.2 and 2.8 (Supardan and colleagues, 2019)."], "against_photoemission": "This very pair wasn't compared. In the check's La₂O₃ on GaN, the barrier for holes is 0.97 eV below one group's measured value. Nitrogen moves the valence edge, and this design may miss by another amount.", "quench_ps": 13.8, "partly_crystallised": false, "strongest_bragg_peak_of_the_cations": 0.363, "barriers_ev": {"electrons": 0.95, "holes": -0.943}, "r2scan_gap_at_one_k_point_ev": 0.054, "largest_force_left_ev_angstrom": 0.162, "structure_from_learned_potential": {"lattice_angstrom": [[9.567, 5.524, 0.0], [-9.567, 5.524, 0.0], [0.0, 0.0, 49.814]], "sites_fractional": [["Ga", 0.0011, 0.5097, 0.5627], ["Ga", 0.1685, 0.8299, 0.5527], ["Ga", 0.0072, 0.9953, 0.5642], ["Ga", 0.17, 0.3277, 0.5631], ["Ga", 0.3338, 0.6646, 0.565], ["Ga", 0.3323, 0.1654, 0.5659], ["Ga", 0.501, 0.4993, 0.5556], ["Ga", 0.6737, 0.8397, 0.5655], ["Ga", 0.5018, 0.9998, 0.5641], ["Ga", 0.6624, 0.3428, 0.5675], ["Ga", 0.8331, 0.6632, 0.5555], ["Ga", 0.8391, 0.1755, 0.5647], ["N", 0.1725, 0.6652, 0.5487], ["N", 0.3352, 0.0006, 0.5504], ["N", 0.1677, 0.1616, 0.5502], ["N", 0.334, 0.5005, 0.5503], ["N", 0.5029, 0.8318, 0.5519], ["N", 0.4968, 0.3301, 0.5499], ["N", 0.6687, 0.6707, 0.5508], ["N", 0.8403, 0.0047, 0.5523], ["N", 0.6674, 0.1726, 0.5529], ["N", 0.83, 0.4958, 0.5493], ["N", 0.9995, 0.8291, 0.5482], ["N", 0.0063, 0.3413, 0.5517], ["Ga", 0.1674, 0.6634, 0.5093], ["Ga", 0.3371, 0.0038, 0.5101], ["Ga", 0.1672, 0.1661, 0.5112], ["Ga", 0.3311, 0.4998, 0.5102], ["Ga", 0.5002, 0.8332, 0.5119], ["Ga", 0.4999, 0.3305, 0.5105], ["Ga", 0.6665, 0.669, 0.5093], ["Ga", 0.8345, 0.0015, 0.512], ["Ga", 0.6675, 0.1681, 0.5123], ["Ga", 0.8324, 0.4965, 0.51], ["Ga", 0.9994, 0.835, 0.5084], ["Ga", 0.0005, 0.3335, 0.5116], ["N", 0.0, 0.5, 0.4983], ["N", 0.1667, 0.8333, 0.4983], ["N", 0.0, 0.0, 0.4983], ["N", 0.1667, 0.3333, 0.4983], ["N", 0.3333, 0.6667, 0.4983], ["N", 0.3333, 0.1667, 0.4983], ["N", 0.5, 0.5, 0.4983], ["N", 0.6667, 0.8333, 0.4983], ["N", 0.5, 0.0, 0.4983], ["N", 0.6667, 0.3333, 0.4983], ["N", 0.8333, 0.6667, 0.4983], ["N", 0.8333, 0.1667, 0.4983], ["Ga", 0.0, 0.5, 0.459], ["Ga", 0.1667, 0.8333, 0.459], ["Ga", 0.0, 0.0, 0.459], ["Ga", 0.1667, 0.3333, 0.459], ["Ga", 0.3333, 0.6667, 0.459], ["Ga", 0.3333, 0.1667, 0.459], ["Ga", 0.5, 0.5, 0.459], ["Ga", 0.6667, 0.8333, 0.459], ["Ga", 0.5, 0.0, 0.459], ["Ga", 0.6667, 0.3333, 0.459], ["Ga", 0.8333, 0.6667, 0.459], ["Ga", 0.8333, 0.1667, 0.459], ["N", 0.1667, 0.6667, 0.4461], ["N", 0.3333, 1.0, 0.4461], ["N", 0.1667, 0.1667, 0.4461], ["N", 0.3333, 0.5, 0.4461], ["N", 0.5, 0.8333, 0.4461], ["N", 0.5, 0.3333, 0.4461], ["N", 0.6667, 0.6667, 0.4461], ["N", 0.8333, 1.0, 0.4461], ["N", 0.6667, 0.1667, 0.4461], ["N", 0.8333, 0.5, 0.4461], ["N", 0.0, 0.8333, 0.4461], ["N", 1.0, 0.3333, 0.4461], ["Ga", 0.1667, 0.6667, 0.4068], ["Ga", 0.3333, 1.0, 0.4068], ["Ga", 0.1667, 0.1667, 0.4068], ["Ga", 0.3333, 0.5, 0.4068], ["Ga", 0.5, 0.8333, 0.4068], ["Ga", 0.5, 0.3333, 0.4068], ["Ga", 0.6667, 0.6667, 0.4068], ["Ga", 0.8333, 1.0, 0.4068], ["Ga", 0.6667, 0.1667, 0.4068], ["Ga", 0.8333, 0.5, 0.4068], ["Ga", 0.0, 0.8333, 0.4068], ["Ga", 1.0, 0.3333, 0.4068], ["N", 0.0, 0.5, 0.394], ["N", 0.1667, 0.8333, 0.394], ["N", 0.0, 0.0, 0.394], ["N", 0.1667, 0.3333, 0.394], ["N", 0.3333, 0.6667, 0.394], ["N", 0.3333, 0.1667, 0.394], ["N", 0.5, 0.5, 0.394], ["N", 0.6667, 0.8333, 0.394], ["N", 0.5, 0.0, 0.394], ["N", 0.6667, 0.3333, 0.394], ["N", 0.8333, 0.6667, 0.394], ["N", 0.8333, 0.1667, 0.394], ["Ga", 0.0, 0.5, 0.3547], ["Ga", 0.1667, 0.8333, 0.3547], ["Ga", 0.0, 0.0, 0.3547], ["Ga", 0.1667, 0.3333, 0.3547], ["Ga", 0.3333, 0.6667, 0.3547], ["Ga", 0.3333, 0.1667, 0.3547], ["Ga", 0.5, 0.5, 0.3547], ["Ga", 0.6667, 0.8333, 0.3547], ["Ga", 0.5, 0.0, 0.3547], ["Ga", 0.6667, 0.3333, 0.3547], ["Ga", 0.8333, 0.6667, 0.3547], ["Ga", 0.8333, 0.1667, 0.3547], ["N", 0.1667, 0.6667, 0.3419], ["N", 0.3333, 1.0, 0.3419], ["N", 0.1667, 0.1667, 0.3419], ["N", 0.3333, 0.5, 0.3419], ["N", 0.5, 0.8333, 0.3419], ["N", 0.5, 0.3333, 0.3419], ["N", 0.6667, 0.6667, 0.3419], ["N", 0.8333, 1.0, 0.3419], ["N", 0.6667, 0.1667, 0.3419], ["N", 0.8333, 0.5, 0.3419], ["N", 0.0, 0.8333, 0.3419], ["N", 1.0, 0.3333, 0.3419], ["H", 0.3333, 1.0, 0.3214], ["H", 0.1667, 0.1667, 0.3214], ["H", 0.3333, 0.5, 0.3214], ["H", 0.5, 0.8333, 0.3214], ["H", 0.6667, 0.6667, 0.3214], ["H", 0.6667, 0.1667, 0.3214], ["H", 0.8333, 0.5, 0.3214], ["H", 0.0, 0.8333, 0.3214], ["H", 1.0, 0.3333, 0.3214], ["Ga", 0.0091, 0.5171, 0.9968], ["Ga", 0.1751, 0.8505, 0.0021], ["Ga", 0.9953, 0.0038, 0.9965], ["Ga", 0.1682, 0.3322, 0.0014], ["Ga", 0.3373, 0.6619, 0.0012], ["Ga", 0.3175, 0.1432, 0.0019], ["Ga", 0.4945, 0.4933, 1.0], ["Ga", 0.6695, 0.8355, 0.0073], ["Ga", 0.4966, 0.9944, 0.0019], ["Ga", 0.6627, 0.328, 0.0064], ["Ga", 0.8233, 0.659, 0.9964], ["Ga", 0.8293, 0.1803, 0.9954], ["N", 0.1748, 0.6771, 0.012], ["N", 0.3397, 0.9976, 0.0175], ["N", 0.1592, 0.161, 0.0133], ["N", 0.3338, 0.4958, 0.0147], ["N", 0.5007, 0.8301, 0.0139], ["N", 0.4915, 0.3235, 0.0117], ["N", 0.6633, 0.6627, 0.012], ["N", 0.8327, 0.0094, 0.0112], ["N", 0.6635, 0.1622, 0.0134], ["N", 0.8314, 0.4989, 0.0112], ["N", 0.9931, 0.8303, 0.0098], ["N", 0.0013, 0.3422, 0.0104], ["Ga", 0.1677, 0.6678, 0.0519], ["Ga", 0.334, 0.9997, 0.0549], ["Ga", 0.1652, 0.1659, 0.0524], ["Ga", 0.333, 0.4992, 0.0531], ["Ga", 0.4983, 0.8327, 0.0535], ["Ga", 0.4972, 0.3317, 0.0528], ["Ga", 0.6665, 0.6644, 0.0527], ["Ga", 0.8364, 0.0042, 0.052], ["Ga", 0.6669, 0.1644, 0.053], ["Ga", 0.8356, 0.5018, 0.0522], ["Ga", 0.9988, 0.8335, 0.0512], ["Ga", 1.0, 0.3348, 0.051], ["N", 0.0, 0.5, 0.065], ["N", 0.1667, 0.8333, 0.065], ["N", 0.0, 0.0, 0.065], ["N", 0.1667, 0.3333, 0.065], ["N", 0.3333, 0.6667, 0.065], ["N", 0.3333, 0.1667, 0.065], ["N", 0.5, 0.5, 0.065], ["N", 0.6667, 0.8333, 0.065], ["N", 0.5, 0.0, 0.065], ["N", 0.6667, 0.3333, 0.065], ["N", 0.8333, 0.6667, 0.065], ["N", 0.8333, 0.1667, 0.065], ["Ga", 0.0, 0.5, 0.1043], ["Ga", 0.1667, 0.8333, 0.1043], ["Ga", 0.0, 0.0, 0.1043], ["Ga", 0.1667, 0.3333, 0.1043], ["Ga", 0.3333, 0.6667, 0.1043], ["Ga", 0.3333, 0.1667, 0.1043], ["Ga", 0.5, 0.5, 0.1043], ["Ga", 0.6667, 0.8333, 0.1043], ["Ga", 0.5, 0.0, 0.1043], ["Ga", 0.6667, 0.3333, 0.1043], ["Ga", 0.8333, 0.6667, 0.1043], ["Ga", 0.8333, 0.1667, 0.1043], ["N", 0.1667, 0.6667, 0.1171], ["N", 0.3333, 1.0, 0.1171], ["N", 0.1667, 0.1667, 0.1171], ["N", 0.3333, 0.5, 0.1171], ["N", 0.5, 0.8333, 0.1171], ["N", 0.5, 0.3333, 0.1171], ["N", 0.6667, 0.6667, 0.1171], ["N", 0.8333, 1.0, 0.1171], ["N", 0.6667, 0.1667, 0.1171], ["N", 0.8333, 0.5, 0.1171], ["N", 0.0, 0.8333, 0.1171], ["N", 1.0, 0.3333, 0.1171], ["Ga", 0.1667, 0.6667, 0.1564], ["Ga", 0.3333, 1.0, 0.1564], ["Ga", 0.1667, 0.1667, 0.1564], ["Ga", 0.3333, 0.5, 0.1564], ["Ga", 0.5, 0.8333, 0.1564], ["Ga", 0.5, 0.3333, 0.1564], ["Ga", 0.6667, 0.6667, 0.1564], ["Ga", 0.8333, 1.0, 0.1564], ["Ga", 0.6667, 0.1667, 0.1564], ["Ga", 0.8333, 0.5, 0.1564], ["Ga", 0.0, 0.8333, 0.1564], ["Ga", 1.0, 0.3333, 0.1564], ["N", 0.0, 0.5, 0.1693], ["N", 0.1667, 0.8333, 0.1693], ["N", 0.0, 0.0, 0.1693], ["N", 0.1667, 0.3333, 0.1693], ["N", 0.3333, 0.6667, 0.1693], ["N", 0.3333, 0.1667, 0.1693], ["N", 0.5, 0.5, 0.1693], ["N", 0.6667, 0.8333, 0.1693], ["N", 0.5, 0.0, 0.1693], ["N", 0.6667, 0.3333, 0.1693], ["N", 0.8333, 0.6667, 0.1693], ["N", 0.8333, 0.1667, 0.1693], ["Ga", 0.0, 0.5, 0.2086], ["Ga", 0.1667, 0.8333, 0.2086], ["Ga", 0.0, 0.0, 0.2086], ["Ga", 0.1667, 0.3333, 0.2086], ["Ga", 0.3333, 0.6667, 0.2086], ["Ga", 0.3333, 0.1667, 0.2086], ["Ga", 0.5, 0.5, 0.2086], ["Ga", 0.6667, 0.8333, 0.2086], ["Ga", 0.5, 0.0, 0.2086], ["Ga", 0.6667, 0.3333, 0.2086], ["Ga", 0.8333, 0.6667, 0.2086], ["Ga", 0.8333, 0.1667, 0.2086], ["N", 0.1667, 0.6667, 0.2214], ["N", 0.3333, 1.0, 0.2214], ["N", 0.1667, 0.1667, 0.2214], ["N", 0.3333, 0.5, 0.2214], ["N", 0.5, 0.8333, 0.2214], ["N", 0.5, 0.3333, 0.2214], ["N", 0.6667, 0.6667, 0.2214], ["N", 0.8333, 1.0, 0.2214], ["N", 0.6667, 0.1667, 0.2214], ["N", 0.8333, 0.5, 0.2214], ["N", 0.0, 0.8333, 0.2214], ["N", 1.0, 0.3333, 0.2214], ["H", 0.3333, 1.0, 0.2419], ["H", 0.1667, 0.1667, 0.2419], ["H", 0.3333, 0.5, 0.2419], ["H", 0.5, 0.8333, 0.2419], ["H", 0.6667, 0.6667, 0.2419], ["H", 0.6667, 0.1667, 0.2419], ["H", 0.8333, 0.5, 0.2419], ["H", 0.0, 0.8333, 0.2419], ["H", 1.0, 0.3333, 0.2419], ["N", 0.3813, 0.9829, 0.6607], ["N", 0.9842, 0.7111, 0.7713], ["La", 0.264, 0.951, 0.8839], ["O", 0.4978, 0.037, 0.8641], ["O", 0.3122, 0.5605, 0.74], ["La", 0.7868, 0.6387, 0.8598], ["O", 0.0289, 0.5935, 0.9621], ["La", 0.1216, 0.45, 0.8134], ["O", 0.5497, 0.5758, 0.7023], ["N", 0.3709, 0.5975, 0.8365], ["O", 0.3059, 0.0282, 0.7944], ["O", 0.27, 0.7442, 0.8823], ["O", 0.7252, 0.6424, 0.8131], ["O", 0.8562, 0.2011, 0.602], ["Be", 0.405, 0.13, 0.6645], ["O", 0.6082, 0.175, 0.7682], ["O", 0.4835, 0.9846, 0.6013], ["O", 0.3148, 0.6435, 0.602], ["N", 0.4332, 0.2781, 0.668], ["La", 0.7807, 0.9201, 0.8143], ["La", 0.9581, 0.3506, 0.6877], ["O", 0.2581, 0.6756, 0.7926], ["La", 0.5917, 0.6335, 0.9259], ["N", 0.9783, 0.5642, 0.8282], ["N", 0.8068, 0.2201, 0.9586], ["La", 0.9385, 0.8879, 0.7462], ["La", 0.5465, 0.0874, 0.812], ["N", 0.5372, 0.8516, 0.8046], ["La", 0.1683, 0.1186, 0.819], ["La", 0.4811, 0.4736, 0.8193], ["N", 0.8308, 0.0952, 0.9012], ["La", 0.9521, 0.98, 0.8837], ["O", 0.7935, 0.4179, 0.8836], ["O", 0.2628, 0.3413, 0.7974], ["N", 0.6568, 0.3906, 0.604], ["La", 0.6634, 0.1968, 0.6248], ["O", 0.0797, 0.3895, 0.8605], ["La", 0.4007, 0.3487, 0.6239], ["O", 0.3495, 0.2822, 0.8498], ["O", 0.3422, 0.4813, 0.9223], ["La", 0.1912, 0.8222, 0.6919], ["La", 0.5551, 0.2886, 0.8751], ["La", 0.3289, 0.5501, 0.6919], ["O", 0.259, 0.8792, 0.9293], ["O", 0.9807, 0.0995, 0.8444], ["La", 0.037, 0.5725, 0.8746], ["La", 0.5005, 0.8174, 0.6273], ["O", 0.1223, 0.9192, 0.8471], ["La", 0.0159, 0.8243, 0.9441], ["Be", 0.9485, 0.8148, 0.6615], ["O", 0.77, 0.131, 0.8192], ["N", 0.0011, 0.3899, 0.7693], ["La", 0.0958, 0.4358, 0.6207], ["La", 0.7141, 0.8031, 0.6874], ["La", 0.3673, 0.0715, 0.7493], ["La", 0.2721, 0.3886, 0.879], ["O", 0.3587, 0.6261, 0.9657], ["La", 0.3523, 0.2308, 0.9404], ["La", 0.2042, 0.3274, 0.7518], ["La", 0.8507, 0.5724, 0.6281], ["La", 0.8211, 0.4262, 0.9351], ["La", 0.2308, 0.9308, 0.617], ["O", 0.0647, 0.7864, 0.6501], ["La", 0.8462, 0.2165, 0.862], ["N", 0.1619, 0.3675, 0.662], ["O", 0.7249, 0.2295, 0.7089], ["La", 0.245, 0.6564, 0.9308], ["O", 0.9664, 0.0006, 0.9594], ["O", 0.7386, 0.8249, 0.8588], ["O", 0.0208, 0.9465, 0.5993], ["N", 0.7126, 0.9075, 0.7316], ["La", 0.5785, 0.3971, 0.7054], ["O", 0.195, 0.1547, 0.9033], ["Be", 0.3311, 0.9579, 0.9555], ["N", 0.5479, 0.2273, 0.9215], ["O", 0.6206, 0.3441, 0.8263], ["La", 0.8987, 0.0275, 0.625], ["O", 0.3771, 0.2764, 0.7303], ["O", 0.5659, 0.5198, 0.8828], ["O", 0.4612, 0.9562, 0.9657], ["O", 0.1908, 0.3217, 0.5997], ["O", 0.5247, 0.7886, 0.9128], ["O", 0.1234, 0.5848, 0.6998], ["O", 0.4854, 0.7602, 0.6729], ["O", 0.8053, 0.6728, 0.6667], ["La", 0.9955, 0.2181, 0.9368], ["La", 0.1483, 0.1542, 0.6885], ["La", 0.501, 0.8009, 0.8656], ["La", 0.8132, 0.177, 0.7499], ["N", 0.8998, 0.6433, 0.7498], ["O", 0.6995, 0.0188, 0.6513], ["O", 0.4786, 0.4699, 0.9627], ["O", 0.2026, 0.3355, 0.9647], ["N", 0.3839, 0.8893, 0.7263], ["La", 0.1136, 0.6039, 0.7485], ["Be", 0.3362, 0.477, 0.9556], ["Be", 0.3917, 0.7103, 0.8116], ["O", 0.985, 0.017, 0.7842], ["O", 0.1466, 0.968, 0.7212], ["O", 0.6899, 0.8413, 0.6027], ["N", 0.3378, 0.1535, 0.6034], ["N", 0.0285, 0.2215, 0.7188], ["N", 0.9545, 0.7629, 0.8976], ["La", 0.5695, 0.0022, 0.6931], ["O", 0.7929, 0.6412, 0.959], ["La", 0.8016, 0.4808, 0.7944], ["O", 0.0326, 0.4479, 0.9164], ["La", 0.1313, 0.7899, 0.8084], ["La", 0.492, 0.7899, 0.7547], ["La", 0.6158, 0.0453, 0.9279], ["N", 0.9563, 0.9609, 0.6666], ["N", 0.2473, 0.0247, 0.9697], ["O", 0.0115, 0.5735, 0.5975], ["O", 0.8696, 0.3891, 0.6463]]}, "structure_after_r2scan": {"lattice_angstrom": [[9.567, 5.524, 0.0], [-9.567, 5.524, 0.0], [0.0, 0.0, 49.814]], "sites_fractional": [["Ga", 0.9992, 0.5103, 0.563], ["Ga", 0.1668, 0.8298, 0.5531], ["Ga", 0.0071, 0.9967, 0.5642], ["Ga", 0.1703, 0.3299, 0.5629], ["Ga", 0.3321, 0.6608, 0.565], ["Ga", 0.3354, 0.1699, 0.5663], ["Ga", 0.5, 0.5013, 0.5676], ["Ga", 0.6737, 0.8373, 0.5651], ["Ga", 0.5008, 0.9976, 0.5638], ["Ga", 0.6612, 0.3419, 0.5666], ["Ga", 0.831, 0.6635, 0.5563], ["Ga", 0.8378, 0.1753, 0.5647], ["N", 0.1711, 0.6658, 0.5489], ["N", 0.3339, 0.9999, 0.5506], ["N", 0.1677, 0.1624, 0.5501], ["N", 0.3326, 0.4996, 0.5502], ["N", 0.5018, 0.8302, 0.5517], ["N", 0.4969, 0.3331, 0.5505], ["N", 0.6678, 0.6702, 0.5506], ["N", 0.8405, 0.0058, 0.552], ["N", 0.6663, 0.1701, 0.5523], ["N", 0.8307, 0.4974, 0.549], ["N", 0.9992, 0.8298, 0.5482], ["N", 0.004, 0.3417, 0.5515], ["Ga", 0.1679, 0.6632, 0.5099], ["Ga", 0.3373, 0.0047, 0.5107], ["Ga", 0.1677, 0.1666, 0.5116], ["Ga", 0.3338, 0.4997, 0.5118], ["Ga", 0.5, 0.8323, 0.5122], ["Ga", 0.4997, 0.3339, 0.5122], ["Ga", 0.6634, 0.6663, 0.5111], ["Ga", 0.8341, 0.0012, 0.5123], ["Ga", 0.6673, 0.1684, 0.5126], ["Ga", 0.8321, 0.4971, 0.5103], ["Ga", 0.9984, 0.8343, 0.5089], ["Ga", 0.0009, 0.334, 0.512], ["N", 0.0, 0.5, 0.4983], ["N", 0.1667, 0.8333, 0.4983], ["N", 0.0, 0.0, 0.4983], ["N", 0.1667, 0.3333, 0.4983], ["N", 0.3333, 0.6667, 0.4983], ["N", 0.3333, 0.1667, 0.4983], ["N", 0.5, 0.5, 0.4983], ["N", 0.6667, 0.8333, 0.4983], ["N", 0.5, 0.0, 0.4983], ["N", 0.6667, 0.3333, 0.4983], ["N", 0.8333, 0.6667, 0.4983], ["N", 0.8333, 0.1667, 0.4983], ["Ga", 0.0, 0.5, 0.459], ["Ga", 0.1667, 0.8333, 0.459], ["Ga", 0.0, 0.0, 0.459], ["Ga", 0.1667, 0.3333, 0.459], ["Ga", 0.3333, 0.6667, 0.459], ["Ga", 0.3333, 0.1667, 0.459], ["Ga", 0.5, 0.5, 0.459], ["Ga", 0.6667, 0.8333, 0.459], ["Ga", 0.5, 0.0, 0.459], ["Ga", 0.6667, 0.3333, 0.459], ["Ga", 0.8333, 0.6667, 0.459], ["Ga", 0.8333, 0.1667, 0.459], ["N", 0.1667, 0.6667, 0.4461], ["N", 0.3333, 1.0, 0.4461], ["N", 0.1667, 0.1667, 0.4461], ["N", 0.3333, 0.5, 0.4461], ["N", 0.5, 0.8333, 0.4461], ["N", 0.5, 0.3333, 0.4461], ["N", 0.6667, 0.6667, 0.4461], ["N", 0.8333, 1.0, 0.4461], ["N", 0.6667, 0.1667, 0.4461], ["N", 0.8333, 0.5, 0.4461], ["N", 0.0, 0.8333, 0.4461], ["N", 1.0, 0.3333, 0.4461], ["Ga", 0.1667, 0.6667, 0.4068], ["Ga", 0.3333, 1.0, 0.4068], ["Ga", 0.1667, 0.1667, 0.4068], ["Ga", 0.3333, 0.5, 0.4068], ["Ga", 0.5, 0.8333, 0.4068], ["Ga", 0.5, 0.3333, 0.4068], ["Ga", 0.6667, 0.6667, 0.4068], ["Ga", 0.8333, 1.0, 0.4068], ["Ga", 0.6667, 0.1667, 0.4068], ["Ga", 0.8333, 0.5, 0.4068], ["Ga", 0.0, 0.8333, 0.4068], ["Ga", 1.0, 0.3333, 0.4068], ["N", 0.0, 0.5, 0.394], ["N", 0.1667, 0.8333, 0.394], ["N", 0.0, 0.0, 0.394], ["N", 0.1667, 0.3333, 0.394], ["N", 0.3333, 0.6667, 0.394], ["N", 0.3333, 0.1667, 0.394], ["N", 0.5, 0.5, 0.394], ["N", 0.6667, 0.8333, 0.394], ["N", 0.5, 0.0, 0.394], ["N", 0.6667, 0.3333, 0.394], ["N", 0.8333, 0.6667, 0.394], ["N", 0.8333, 0.1667, 0.394], ["Ga", 0.0, 0.5, 0.3547], ["Ga", 0.1667, 0.8333, 0.3547], ["Ga", 0.0, 0.0, 0.3547], ["Ga", 0.1667, 0.3333, 0.3547], ["Ga", 0.3333, 0.6667, 0.3547], ["Ga", 0.3333, 0.1667, 0.3547], ["Ga", 0.5, 0.5, 0.3547], ["Ga", 0.6667, 0.8333, 0.3547], ["Ga", 0.5, 0.0, 0.3547], ["Ga", 0.6667, 0.3333, 0.3547], ["Ga", 0.8333, 0.6667, 0.3547], ["Ga", 0.8333, 0.1667, 0.3547], ["N", 0.1667, 0.6667, 0.3419], ["N", 0.3333, 1.0, 0.3419], ["N", 0.1667, 0.1667, 0.3419], ["N", 0.3333, 0.5, 0.3419], ["N", 0.5, 0.8333, 0.3419], ["N", 0.5, 0.3333, 0.3419], ["N", 0.6667, 0.6667, 0.3419], ["N", 0.8333, 1.0, 0.3419], ["N", 0.6667, 0.1667, 0.3419], ["N", 0.8333, 0.5, 0.3419], ["N", 0.0, 0.8333, 0.3419], ["N", 1.0, 0.3333, 0.3419], ["H", 0.3333, 1.0, 0.3214], ["H", 0.1667, 0.1667, 0.3214], ["H", 0.3333, 0.5, 0.3214], ["H", 0.5, 0.8333, 0.3214], ["H", 0.6667, 0.6667, 0.3214], ["H", 0.6667, 0.1667, 0.3214], ["H", 0.8333, 0.5, 0.3214], ["H", 0.0, 0.8333, 0.3214], ["H", 1.0, 0.3333, 0.3214], ["Ga", 0.0104, 0.521, 0.9976], ["Ga", 0.1763, 0.8531, 0.0005], ["Ga", 0.9968, 0.0087, 0.9972], ["Ga", 0.1698, 0.3356, 0.0012], ["Ga", 0.3381, 0.6634, 0.0014], ["Ga", 0.3205, 0.1465, 0.0012], ["Ga", 0.4959, 0.4939, 0.9993], ["Ga", 0.6698, 0.8368, 0.007], ["Ga", 0.4959, 0.9955, 0.0003], ["Ga", 0.6654, 0.3276, 0.0006], ["Ga", 0.8253, 0.6607, 0.9975], ["Ga", 0.8295, 0.1836, 0.9952], ["N", 0.1771, 0.68, 0.0125], ["N", 0.3407, 0.999, 0.017], ["N", 0.1619, 0.1648, 0.0135], ["N", 0.3357, 0.4976, 0.0148], ["N", 0.5016, 0.8329, 0.0136], ["N", 0.4941, 0.3252, 0.0115], ["N", 0.6634, 0.6644, 0.0125], ["N", 0.8323, 0.0108, 0.0117], ["N", 0.6622, 0.162, 0.0131], ["N", 0.8326, 0.5002, 0.0119], ["N", 0.9949, 0.8342, 0.0102], ["N", 0.0028, 0.3445, 0.0108], ["Ga", 0.1678, 0.6685, 0.0517], ["Ga", 0.3343, 0.9997, 0.0541], ["Ga", 0.166, 0.1665, 0.0521], ["Ga", 0.3335, 0.4991, 0.0528], ["Ga", 0.4983, 0.8337, 0.0529], ["Ga", 0.4988, 0.3314, 0.0516], ["Ga", 0.6662, 0.6642, 0.0525], ["Ga", 0.8362, 0.0048, 0.0518], ["Ga", 0.6662, 0.1655, 0.0519], ["Ga", 0.8338, 0.5, 0.0515], ["Ga", 0.9992, 0.8337, 0.0508], ["Ga", 0.0, 0.3351, 0.0507], ["N", 0.0, 0.5, 0.065], ["N", 0.1667, 0.8333, 0.065], ["N", 0.0, 0.0, 0.065], ["N", 0.1667, 0.3333, 0.065], ["N", 0.3333, 0.6667, 0.065], ["N", 0.3333, 0.1667, 0.065], ["N", 0.5, 0.5, 0.065], ["N", 0.6667, 0.8333, 0.065], ["N", 0.5, 0.0, 0.065], ["N", 0.6667, 0.3333, 0.065], ["N", 0.8333, 0.6667, 0.065], ["N", 0.8333, 0.1667, 0.065], ["Ga", 0.0, 0.5, 0.1043], ["Ga", 0.1667, 0.8333, 0.1043], ["Ga", 0.0, 0.0, 0.1043], ["Ga", 0.1667, 0.3333, 0.1043], ["Ga", 0.3333, 0.6667, 0.1043], ["Ga", 0.3333, 0.1667, 0.1043], ["Ga", 0.5, 0.5, 0.1043], ["Ga", 0.6667, 0.8333, 0.1043], ["Ga", 0.5, 0.0, 0.1043], ["Ga", 0.6667, 0.3333, 0.1043], ["Ga", 0.8333, 0.6667, 0.1043], ["Ga", 0.8333, 0.1667, 0.1043], ["N", 0.1667, 0.6667, 0.1171], ["N", 0.3333, 1.0, 0.1171], ["N", 0.1667, 0.1667, 0.1171], ["N", 0.3333, 0.5, 0.1171], ["N", 0.5, 0.8333, 0.1171], ["N", 0.5, 0.3333, 0.1171], ["N", 0.6667, 0.6667, 0.1171], ["N", 0.8333, 1.0, 0.1171], ["N", 0.6667, 0.1667, 0.1171], ["N", 0.8333, 0.5, 0.1171], ["N", 0.0, 0.8333, 0.1171], ["N", 1.0, 0.3333, 0.1171], ["Ga", 0.1667, 0.6667, 0.1564], ["Ga", 0.3333, 1.0, 0.1564], ["Ga", 0.1667, 0.1667, 0.1564], ["Ga", 0.3333, 0.5, 0.1564], ["Ga", 0.5, 0.8333, 0.1564], ["Ga", 0.5, 0.3333, 0.1564], ["Ga", 0.6667, 0.6667, 0.1564], ["Ga", 0.8333, 1.0, 0.1564], ["Ga", 0.6667, 0.1667, 0.1564], ["Ga", 0.8333, 0.5, 0.1564], ["Ga", 0.0, 0.8333, 0.1564], ["Ga", 1.0, 0.3333, 0.1564], ["N", 0.0, 0.5, 0.1693], ["N", 0.1667, 0.8333, 0.1693], ["N", 0.0, 0.0, 0.1693], ["N", 0.1667, 0.3333, 0.1693], ["N", 0.3333, 0.6667, 0.1693], ["N", 0.3333, 0.1667, 0.1693], ["N", 0.5, 0.5, 0.1693], ["N", 0.6667, 0.8333, 0.1693], ["N", 0.5, 0.0, 0.1693], ["N", 0.6667, 0.3333, 0.1693], ["N", 0.8333, 0.6667, 0.1693], ["N", 0.8333, 0.1667, 0.1693], ["Ga", 0.0, 0.5, 0.2086], ["Ga", 0.1667, 0.8333, 0.2086], ["Ga", 0.0, 0.0, 0.2086], ["Ga", 0.1667, 0.3333, 0.2086], ["Ga", 0.3333, 0.6667, 0.2086], ["Ga", 0.3333, 0.1667, 0.2086], ["Ga", 0.5, 0.5, 0.2086], ["Ga", 0.6667, 0.8333, 0.2086], ["Ga", 0.5, 0.0, 0.2086], ["Ga", 0.6667, 0.3333, 0.2086], ["Ga", 0.8333, 0.6667, 0.2086], ["Ga", 0.8333, 0.1667, 0.2086], ["N", 0.1667, 0.6667, 0.2214], ["N", 0.3333, 1.0, 0.2214], ["N", 0.1667, 0.1667, 0.2214], ["N", 0.3333, 0.5, 0.2214], ["N", 0.5, 0.8333, 0.2214], ["N", 0.5, 0.3333, 0.2214], ["N", 0.6667, 0.6667, 0.2214], ["N", 0.8333, 1.0, 0.2214], ["N", 0.6667, 0.1667, 0.2214], ["N", 0.8333, 0.5, 0.2214], ["N", 0.0, 0.8333, 0.2214], ["N", 1.0, 0.3333, 0.2214], ["H", 0.3333, 1.0, 0.2419], ["H", 0.1667, 0.1667, 0.2419], ["H", 0.3333, 0.5, 0.2419], ["H", 0.5, 0.8333, 0.2419], ["H", 0.6667, 0.6667, 0.2419], ["H", 0.6667, 0.1667, 0.2419], ["H", 0.8333, 0.5, 0.2419], ["H", 0.0, 0.8333, 0.2419], ["H", 1.0, 0.3333, 0.2419], ["N", 0.3733, 0.9703, 0.6597], ["N", 0.0039, 0.7139, 0.7737], ["La", 0.291, 0.9662, 0.8839], ["O", 0.5199, 0.0417, 0.8632], ["O", 0.314, 0.5518, 0.7402], ["La", 0.7868, 0.6475, 0.8607], ["O", 0.0341, 0.6097, 0.964], ["La", 0.11, 0.4289, 0.8128], ["O", 0.5459, 0.5637, 0.7017], ["N", 0.3637, 0.5778, 0.8381], ["O", 0.3059, 0.0244, 0.7958], ["O", 0.2759, 0.7496, 0.882], ["O", 0.7214, 0.6431, 0.8132], ["O", 0.8524, 0.2016, 0.6016], ["Be", 0.3995, 0.1184, 0.663], ["O", 0.5804, 0.11, 0.7655], ["O", 0.4823, 0.9809, 0.6007], ["O", 0.3067, 0.6466, 0.602], ["N", 0.4376, 0.2683, 0.6674], ["La", 0.779, 0.9192, 0.8123], ["La", 0.9502, 0.3381, 0.6879], ["O", 0.2579, 0.657, 0.7933], ["La", 0.6079, 0.6444, 0.9249], ["N", 0.9779, 0.5577, 0.8296], ["N", 0.8069, 0.2348, 0.9594], ["La", 0.9346, 0.8689, 0.748], ["La", 0.5437, 0.0821, 0.8112], ["N", 0.5251, 0.8442, 0.8109], ["La", 0.1656, 0.1079, 0.819], ["La", 0.4792, 0.4632, 0.8184], ["N", 0.8297, 0.1076, 0.9004], ["La", 0.95, 0.9858, 0.8831], ["O", 0.7969, 0.424, 0.8876], ["O", 0.2617, 0.3299, 0.7977], ["N", 0.6665, 0.3878, 0.6031], ["La", 0.6548, 0.1935, 0.6247], ["O", 0.0704, 0.3821, 0.8621], ["La", 0.3817, 0.3429, 0.6247], ["O", 0.3474, 0.2725, 0.8518], ["O", 0.3447, 0.4892, 0.9223], ["La", 0.1798, 0.8087, 0.6912], ["La", 0.5628, 0.2951, 0.8734], ["La", 0.3259, 0.5448, 0.6925], ["O", 0.2406, 0.8754, 0.9284], ["O", 0.9725, 0.0955, 0.8423], ["La", 0.0401, 0.5676, 0.8742], ["La", 0.5005, 0.8128, 0.6267], ["O", 0.1174, 0.9135, 0.8508], ["La", 0.0077, 0.8349, 0.9443], ["Be", 0.9426, 0.8127, 0.6612], ["O", 0.7743, 0.1336, 0.8145], ["N", 0.0014, 0.3792, 0.7696], ["La", 0.0881, 0.4323, 0.621], ["La", 0.7116, 0.7934, 0.6897], ["La", 0.3527, 0.0529, 0.7488], ["La", 0.2794, 0.4015, 0.8778], ["O", 0.3635, 0.631, 0.9664], ["La", 0.337, 0.2328, 0.9391], ["La", 0.2006, 0.3163, 0.7518], ["La", 0.8438, 0.5663, 0.629], ["La", 0.8425, 0.4508, 0.9365], ["La", 0.2273, 0.9235, 0.6164], ["O", 0.0578, 0.7861, 0.649], ["La", 0.8371, 0.2087, 0.859], ["N", 0.1588, 0.3577, 0.6612], ["O", 0.7217, 0.2197, 0.7092], ["La", 0.2655, 0.6745, 0.9305], ["O", 0.9652, 0.0132, 0.9609], ["O", 0.7367, 0.8307, 0.8573], ["O", 0.0148, 0.9446, 0.599], ["N", 0.7087, 0.8893, 0.7364], ["La", 0.5754, 0.3836, 0.7044], ["O", 0.1608, 0.1654, 0.9071], ["Be", 0.3311, 0.9694, 0.9525], ["N", 0.4758, 0.1673, 0.9148], ["O", 0.6151, 0.3364, 0.8257], ["La", 0.8964, 0.0305, 0.6253], ["O", 0.3771, 0.2643, 0.731], ["O", 0.5674, 0.5205, 0.8837], ["O", 0.4552, 0.9561, 0.964], ["O", 0.1732, 0.3111, 0.5995], ["O", 0.5324, 0.8005, 0.9143], ["O", 0.1153, 0.5722, 0.6992], ["O", 0.4884, 0.7539, 0.6727], ["O", 0.8056, 0.6711, 0.6684], ["La", 0.0016, 0.2319, 0.9348], ["La", 0.1388, 0.1427, 0.6883], ["La", 0.5056, 0.8003, 0.8634], ["La", 0.8139, 0.1599, 0.7507], ["N", 0.9049, 0.6384, 0.7527], ["O", 0.6938, 0.0204, 0.6505], ["O", 0.4803, 0.4723, 0.9624], ["O", 0.2026, 0.3439, 0.9647], ["N", 0.3719, 0.8716, 0.7246], ["La", 0.1109, 0.5948, 0.7486], ["Be", 0.3411, 0.4843, 0.9551], ["Be", 0.3843, 0.6921, 0.8134], ["O", 0.991, 0.0217, 0.7836], ["O", 0.1368, 0.9542, 0.7202], ["O", 0.6907, 0.8464, 0.6021], ["N", 0.3329, 0.1494, 0.6038], ["N", 0.0255, 0.2129, 0.7186], ["N", 0.8896, 0.7595, 0.903], ["La", 0.5604, 0.9952, 0.6917], ["O", 0.7925, 0.6461, 0.9607], ["La", 0.8121, 0.4971, 0.7944], ["O", 0.0462, 0.4678, 0.9187], ["La", 0.1446, 0.7819, 0.8103], ["La", 0.4845, 0.7911, 0.7557], ["La", 0.6171, 0.0485, 0.9253], ["N", 0.9468, 0.9573, 0.6666], ["N", 0.2449, 0.0262, 0.9698], ["O", 0.009, 0.5769, 0.5976], ["O", 0.8674, 0.3869, 0.6468]]}, "definitions": "The barrier for holes is the channel's valence edge less the insulator's, and that for electrons is the insulator's conduction edge less the channel's. By our own rule, the glass's valence edge passes over one filled level for every 20 anions, which in oxides usually puts it 0.2 to 0.7 eV under the highest, and with nitrogen can put it further. Its conduction edge passes over up to as many empty levels that are spread over fewer than ten atoms.", "run_times": ["r²SCAN and HSE06 on the channel's crystal (4 atoms): 11 s on 16 vCPUs (Intel Xeon).", "melt, quench and vibrations of the glass with PET-MAD, 6 runs (95 atoms): 793 to 861 s each on 4 vCPUs (Intel Xeon).", "r²SCAN relaxation of the glass in the DFT code, 6 runs (95 atoms): 405 to 905 s each on 16 vCPUs (Intel Xeon).", "levels of the glass in the DFT code, once with HSE06 and twice with dielectric-dependent PBE0, 6 runs (95 atoms): 478 to 584 s each on 16 vCPUs (Intel Xeon).", "melt and quench of the insulator on the channel with PET-MAD, 10 runs (282 atoms): 1,206 to 2,234 s each on 16 vCPUs (AMD EPYC).", "r²SCAN relaxation of the stack in the DFT code, 10 runs (372 atoms): 878 to 3,690 s each on 16 vCPUs (Intel Xeon)."]}